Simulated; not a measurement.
{"formula": "MgInAlTe4", "space_group": "I-4", "property": "point defect", "of": {"defect": "Mg vacancy"}, "method": {"name": "HSE06 supercell at one k-point, with the atoms held where r²SCAN+rVV10 left them after a search in PBEsol, and corrected for its size", "program": "VASP 6.6.1, with our DFT code for the band gap and the permittivities, and pydefect 0.10.1 for the correction", "known_error": "This sort of defect wasn't checked systematically, but donors' levels deeper than 0.1 eV were 0.3 eV from measured ones on average, and anion vacancies' 0.5 eV; it binds localised holes less deeply than our study in r²SCAN, by up to 2 eV in the widest gaps."}, "notes": ["Charges from +4 to −2 were calculated, in a supercell of 56 atoms whose images lie 12.4 Å apart. There, at one mean-value k-point, away from Γ, VASP relaxed 32 defect structures with PBEsol, and then, with r²SCAN+rVV10, the best at each charge that the defect held. A relaxation stops, often at its first step in the second functional, once it is predicted to gain under 4 meV more in the first or 8 meV in the second, and that gain is counted. One that runs out of steps may have up to 50 meV left. The size correction (after Kumagai and Oba) uses a static permittivity of 9.2 to 10.1 by axis.", "Only the nearest neighbours are listed, so longer bonds may be left out.", "The remaining notes are on the crystal's structure and ground state.", "The gap in r²SCAN+rVV10 is typically 20 to 30% too narrow, by our tests.", "With spin–orbit coupling a gap in r²SCAN+rVV10 is usually too narrow, so it needn't be nearer the real one than the gap without."], "caution": "Some of these results are doubtful; see the notes after them.", "structure": {"cell": {"a": 6.198, "c": 12.212}, "sites": [["Mg", "2a", 0, 0, 0], ["In", "2c", 0, 0.5, 0.25], ["Al", "2b", 0, 0, 0.5], ["Te", "8g", 0.2144, 0.2608, 0.6303]], "relaxed_in": "r²SCAN+rVV10", "starting_structure": "a calculated one, made by putting other elements into a structure from the Materials Project or the Crystallography Open Database and relaxing it with the learned potential PET-OMat"}, "values": {"host_band_gap_eV": 2.18, "stable_charges": [2, 1, 0, -1, -2], "further_charges_may_be_stable": true, "transition_levels": [{"charges": "+2/+1", "above_valence_band_eV": 0.05, "below_conduction_band_eV": 2.13}, {"charges": "+1/0", "above_valence_band_eV": 0.29, "below_conduction_band_eV": 1.89}, {"charges": "0/-1", "above_valence_band_eV": 0.66, "below_conduction_band_eV": 1.52}, {"charges": "-1/-2", "above_valence_band_eV": 0.98, "below_conduction_band_eV": 1.2}]}, "ground_state": {"method": "r²SCAN+rVV10", "program": "our DFT code", "energy_above_hull_meV_per_atom": 0, "magnetic_order": "none"}, "notes_on_the_results": {"notes": ["VASP then ran HSE06 on seven of the defect's structures and on the perfect cell, with the atoms held. Those are the states that were stable in r²SCAN or might become so, and the hybrid hasn't tested any other charge. The valence-band top is the perfect cell's highest level, moved by r²SCAN's step from its k-point to the true top, and the gap of 2.2 eV is HSE06's by our DFT code. These values leave out spin–orbit coupling, which narrows the ground state's gap by 0.24 eV.", "As the Fermi level rises through the gap, the defect's charge goes from +2 to +1, then 0, then −1, then −2. (+2/+1) lies 0.05 eV above the valence-band top and 2.13 eV below the conduction-band bottom. (+1/0) lies 0.29 eV above the valence-band top and 1.89 eV below the conduction-band bottom. (0/−1) lies 0.66 eV above the valence-band top and 1.52 eV below the conduction-band bottom. (−1/−2) lies 0.98 eV above the valence-band top and 1.20 eV below the conduction-band bottom.", "Counting from the valence-band top, the study from r²SCAN+rVV10's energies, in the same gap, has (+1/0) at 0.38 eV; (0/−1) unsettled at 0.52 eV; (−1/−2) at 1.09 eV. That study's energy at a charge of −1 isn't plain r²SCAN's, whose self-interaction tends to spread a carrier. The trapped hole's energy is taken from its orbital, as calculated in the same structure without that carrier.", "At a charge of −2, its 4 nearest Te (at first 2.80 Å away) move about 0.25 Å inwards. At a charge of −1, with one unpaired electron and 77% of the atoms' spin on two Te, its 4 nearest Te (at first 2.80 Å away) move by 0.1 to 0.7 Å inwards. At a charge of 0, one Te atom nearby moves 1.3 Å towards the site, and then has 1 Al at 2.80 Å, 1 Te at 2.95 Å and 1 In at 2.96 Å. At a charge of +1, with one unpaired electron and 74% of the atoms' spin on two Te, one Te atom nearby moves 1.3 Å towards the site, and then has 1 Al at 2.78 Å, 1 Te at 2.94 Å and 1 In at 2.98 Å. At a charge of +2, one Te atom nearby moves 1.2 Å towards the site, and then has 1 Al at 2.75 Å, 1 Te at 2.96 Å and 1 In at 2.98 Å, while one other Te atom moves 1.2 Å towards the site, and 4 atoms have between them formed 2 Te–Te bonds of 2.95 Å.", "With self-interaction taken out, the study in r²SCAN traps a hole 1.09 eV from the valence-band top, at a charge of −1. Methods can differ by half an eV or more on such a carrier, even on one structure.", "At a charge of 0 or above, the vacancy's holes can bond the anions around it in many ways. So further starting structures brought those anions together, or moved one towards the empty site. The most promising new structures, if any, were also relaxed in r²SCAN+rVV10, and count where it finds them clearly lower. A still lower one isn't ruled out. That near the valence-band top, and at so high a charge, (+2/+1) may not lie in the gap at all, given the error of the correction for the cell's size.", "The study in r²SCAN has these doubts, which the hybrid hasn't tested. With the Fermi level at the valence-band top, In on Mg's site and a distant vacancy of In together cost 1.1 eV less, so there this vacancy may turn into such a pair."]}, "run_times": {"this_property": ["Our DFT code, r²SCAN single point, 2 runs (7 atoms): 9 s (36 k-points) and 17 s (200 k-points) on 4 vCPUs (AMD EPYC).", "Our DFT code, r²SCAN single point with band energies, 2 runs (7 atoms, 36 k-points): 12 s (bands at 27 k-points) and 20 s (bands at 62 k-points) on 4 vCPUs (AMD EPYC).", "Our DFT code, HSE06 single point with band energies (7 atoms, 4×4×4 k-mesh, bands at 2 k-points): 43 s on 16 vCPUs (AMD EPYC).", "Our DFT code, r²SCAN single point with band energies (7 atoms, 75 k-points, bands at 4 k-points): 11 s on 4 vCPUs (Intel Xeon 6975P-C).", "Our DFT code, r²SCAN DFPT Γ-point phonons, permittivity and Born charges with their ground state (7 atoms, 75 k-points, 7×7×7 k-mesh for the density and further k-points of its own for the field's response): 2.9 min on 4 vCPUs (AMD EPYC).", "pydefect, finite-size charge corrections, 45 runs: 2 to 3 s each on 4 vCPUs, summing to 1.9 min.", "Its runs, timed or not, include those on the perfect crystal, and the semilocal search for the defect's structures."]}}